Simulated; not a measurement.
{"formula": "LaTaN2", "space_group": "R-3m", "property": "Bader charges", "method": {"name": "r²SCAN, with Bader's analysis of the density", "program": "our DFT code", "known_error": "In our tests on over 100 crystals, our DFT code's and VASP's mean charges of an element differed by 0.01 e in the median, and by about 0.3 e at most, in perchlorates, where our DFT code's match a calculation with all the electrons."}, "notes": ["A Bader charge is not an oxidation state: in a salt it's usually smaller, and in an alloy it also counts how the atoms share the space.", "Our own script averages the atoms' charges, and gives any maximum of the density on a bond between two like atoms of a non-metal or metalloid to those atoms.", "Electrons between the atoms, as in an electride, count as an atom's unless the density has a maximum there.", "The values leave out spin–orbit coupling."], "values": {"mean_charges_e": {"La": 1.3, "Ta": 2.28, "N": -1.79}, "mean_basin_volumes_Å3": {"La": 18.6, "Ta": 11.1, "N": 12.0}}, "structure": {"cell": {"a": 3.255, "c": 17.569}, "sites": [["La", "3a", 0, 0, 0], ["Ta", "3b", 0, 0, 0.5], ["N", "6c", 0, 0, 0.2296]], "relaxed_in": "r²SCAN", "starting_structure": "a calculated one from the Alexandria database"}, "ground_state": {"method": "r²SCAN", "program": "our DFT code", "energy_above_hull_meV_per_atom": 119, "magnetic_order": "none"}, "notes_on_the_results": {"notes": ["The remaining notes are on the crystal's structure and ground state.", "Another structure of this formula, one from Alexandria in space group Pnma, lies 65 meV per atom below the crystal."]}, "run_times": {"this_property": ["Our DFT code, r²SCAN single point with Bader charges (4 atoms, 4,000 k-points): 27 s on 4 vCPUs (Intel Xeon)."]}}